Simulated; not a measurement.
{"material": "R-3m PdCoO₂(01-12) on P4/mmm FePt(101)", "family": "joints between two conductors", "design": {"substrate": "FePt", "film": "PdCoO2", "fit": 1}, "method": "One abrupt interface between two stoichiometric slabs in vacuum, at 0 K, with the film strained to the substrate. Indices are on the axes of each space group's standard setting. Each crystal was relaxed beforehand in r²SCAN+rVV10 in VASP. The learned potential PET-MAD ranked its faces and endings, and with D3 chose the arrangement, and but for magnetic metals and some other magnets set the film's thinning and inner displacements and each slab's far face, which DFT holds as they are. r²SCAN+rVV10 in our DFT code (PAW, 480 eV, dipole correction) relaxed up to 6 Å on each side of the interface, and the same atoms of each slab alone, for up to three pairs of endings. The values are those of the pair with the highest work of separation less the cost of its two cuts, which is the potential's less what the bare slabs gain in DFT.", "check_against_measurements": {"summary": "The works were compared with published values for 30 pairs. The 6 pairs of solid elements, whose values rest on estimated surface energies, were 0.27 J/m² off (root mean square), but the 24 of a metal on a carbide, nitride or boride, mostly measured as liquid drops and then raised by 28% (the median by which the solid metals' calculated surface energies exceed their liquids' measured surface tensions), were 1.3 J/m² too high on average, and their differences hardly beat predicting none (1.15 against 1.26 J/m²). The work functions of 41 faces, nearly all of elements, were 0.31 eV off, and 0.11 eV too low on average. Works between other compounds, and the distance, are unchecked. About a fifth of the library was added after this comparison: most of its magnets, ordered alloys and semimetals, every crystal of over 24 atoms, and those with Pr, Nd or a noble gas.", "properties": {"work of separation": {"bar": "missed, with an error in a change of 1.18 J/m², against a bar of 0.45 and 1.44 for predicting no change", "least_change_taken_as_resolved": "1.45 J/m²"}, "contact potential": {"bar": "missed, with an error in a change of 0.41 eV, against a bar of 0.30 and 0.82 for predicting no change", "least_change_taken_as_resolved": "0.45 eV"}}}, "warnings": ["Nothing tests how far the two crystals would react in time, or whether this interface could be grown. Other faces, endings or oxygen contents can give very different values."], "substrate": {"formula": "FePt", "space_group": "P4/mmm", "lattice_lengths_A": [2.727, 2.727, 3.709], "face": "(101)", "cells_in_the_ending": 1, "outer_planes_before_relaxing": "FePt, FePt at 2.2 Å", "on_the_relaxed_bare_face": "each element's outermost atom lies at a depth of 0.0 Å for Fe and 0.3 Å for Pt", "bare_work_function_eV": 4.8}, "film": {"formula": "PdCoO2", "space_group": "R-3m", "lattice_lengths_A": [2.817, 2.817, 17.74], "face": "(01-12)", "cells_in_the_ending": 1, "outer_planes_before_relaxing": "O, PdCo at 0.5 Å, O at 1.1 Å, O at 2.4 Å", "on_the_relaxed_bare_face": "each element's outermost atom lies at a depth of 0.0 Å for O, 0.6 Å for Co and 0.6 Å for Pd", "note": "The lattice lengths are the unstrained crystal's, and the bare levels the strained film's.", "bare_work_function_eV": 5.11}, "fit": "3 cells of PdCoO₂(01-12) on 4 of FePt(101), with [2-1-10] along [010], in 50.2 Å² and 108 atoms; the film is strained by +0.1% and −3.2% in the plane and +1.4% along its normal", "values": {"work_of_separation_J_per_m2": 2.44, "shortest_distance_across_A": 1.91, "contact_potential_eV": 0.3}, "standard_errors": {}, "definitions": {"work_of_separation_J_per_m2": "The energy to part the interface into two relaxed slabs, with the film still strained.", "shortest_distance_across_A": "The shortest distance between an atom of the substrate and one of the film.", "contact_potential_eV": "The film's work function less the substrate's, on the bare faces that join."}, "search": ["the learned potential PET-MAD, with D3's dispersion, relaxed 32 placings, and has a work of separation of 2.93 J/m² for this one", "FePt ends, before relaxing and in one cell of its face, in FePt, FePt at 2.2 Å", "PdCoO₂ ends, before relaxing and in one cell of its face, in O, PdCo at 0.5 Å, O at 1.1 Å, O at 2.4 Å", "FePt's (101) is (111) on the fcc-like axes that are often used for it", "the potential has no spin, and was given Cr in place of Fe", "in the search, ferromagnetic FePt kept its bulk's structure throughout"], "other_endings": [], "bonding": "shortest distance across 1.91 Å (O–Fe, the film's atom first); contacts within 1.17 times their covalent radii and 0.7 Å of both atoms' shortest: O–Fe 4.0 per nm² at 1.91–1.92 Å, Pd–Fe 4.0 per nm² at 2.53–3.07 Å, Co–Pt 6.0 per nm² at 2.56–2.91 Å, Co–Fe 4.0 per nm² at 2.78–2.82 Å, Pd–Pt 8.0 per nm² at 2.88–2.97 Å", "structure": {"cell_A": [[2.727, 0.0, 0.0], [0.0, 18.415, 0.0], [0.0, 0.0, 38.4]], "symbols": "Fe Pt Fe Pt Fe Pt Fe Pt Fe Pt Fe Pt Fe Pt Fe Pt Fe Pt Fe Pt Fe Pt Fe Pt Fe Pt Fe Pt Fe Pt Fe Pt Fe Pt Fe Pt Fe Pt Fe Pt Fe Pt Fe Pt Fe Pt Fe Pt O Co Pd O O Co Pd O O Co Pd O O Co Pd O O Co Pd O O Co Pd O O Co Pd O O Co Pd O O Co Pd O O Co Pd O O Co Pd O O Co Pd O O Co Pd O O Co Pd O O Co Pd O", "substrate_atoms": 48, "positions_from_the_learned_potential_A": [[0.0, 1.13, 7.48], [1.36, 3.43, 7.48], [0.0, 2.75, 9.68], [1.36, 0.44, 9.68], [0.0, 4.36, 11.87], [1.36, 2.06, 11.87], [0.0, 1.37, 14.07], [1.36, 3.67, 14.07], [0.0, 2.99, 16.27], [1.36, 0.69, 16.27], [0.0, 0.0, 18.47], [1.36, 2.3, 18.47], [0.0, 5.73, 7.48], [1.36, 8.04, 7.48], [0.0, 7.35, 9.68], [1.36, 5.05, 9.68], [0.0, 8.96, 11.87], [1.36, 6.66, 11.87], [0.0, 5.98, 14.07], [1.36, 8.28, 14.07], [0.0, 7.59, 16.27], [1.36, 5.29, 16.27], [0.0, 4.6, 18.47], [1.36, 6.91, 18.47], [0.0, 10.34, 7.48], [1.36, 12.64, 7.48], [0.0, 11.95, 9.68], [1.36, 9.65, 9.68], [0.0, 13.57, 11.87], [1.36, 11.27, 11.87], [0.0, 10.58, 14.07], [1.36, 12.88, 14.07], [0.0, 12.2, 16.27], [1.36, 9.89, 16.27], [0.0, 9.21, 18.47], [1.36, 11.51, 18.47], [0.0, 14.94, 7.48], [1.36, 17.24, 7.48], [0.0, 16.56, 9.68], [1.36, 14.26, 9.68], [0.0, 18.17, 11.87], [1.36, 15.87, 11.87], [0.0, 15.18, 14.07], [1.36, 17.49, 14.07], [0.0, 16.8, 16.27], [1.36, 14.5, 16.27], [0.0, 13.81, 18.47], [1.36, 16.11, 18.47], [0.01, 11.14, 30.92], [1.37, 12.2, 30.35], [0.01, 9.26, 30.33], [0.01, 13.44, 29.87], [1.37, 11.82, 28.54], [0.01, 12.97, 28.01], [1.38, 9.9, 27.98], [1.38, 14.13, 27.44], [0.01, 12.48, 26.18], [1.37, 13.63, 25.62], [0.01, 10.57, 25.62], [0.01, 14.79, 25.06], [1.38, 13.12, 23.8], [0.01, 14.27, 23.24], [1.37, 11.22, 23.23], [1.37, 9.33, 22.63], [0.02, 13.76, 21.36], [1.37, 8.72, 20.76], [0.01, 11.82, 20.85], [0.0, 9.83, 20.23], [0.01, 17.28, 30.92], [1.37, 18.34, 30.35], [0.01, 15.4, 30.33], [0.01, 1.16, 29.87], [1.37, 17.95, 28.54], [0.01, 0.7, 28.01], [1.38, 16.04, 27.98], [1.38, 1.85, 27.44], [0.01, 0.2, 26.18], [1.37, 1.36, 25.62], [0.01, 16.7, 25.62], [0.01, 2.51, 25.06], [1.37, 0.88, 23.77], [0.01, 2.06, 23.23], [1.38, 17.36, 23.26], [1.38, 15.42, 22.71], [0.01, 1.65, 21.36], [1.38, 14.94, 20.85], [0.01, 18.11, 20.88], [0.02, 16.14, 20.55], [0.01, 5.0, 30.92], [1.37, 6.06, 30.35], [0.01, 3.12, 30.33], [0.01, 7.3, 29.87], [1.37, 5.68, 28.54], [0.01, 6.84, 28.01], [1.38, 3.76, 27.98], [1.38, 7.99, 27.44], [0.01, 6.34, 26.18], [1.37, 7.5, 25.62], [0.01, 4.43, 25.62], [0.01, 8.66, 25.07], [1.37, 7.04, 23.8], [0.01, 8.19, 23.24], [1.37, 5.13, 23.26], [1.37, 3.23, 22.72], [0.0, 7.67, 21.45], [1.37, 2.82, 20.82], [0.0, 5.81, 20.88], [0.01, 3.96, 20.26]], "relaxed_positions_A": [[0.0, 1.13, 7.48], [1.36, 3.43, 7.48], [0.0, 2.75, 9.68], [1.36, 0.44, 9.68], [0.0, 4.36, 11.87], [1.36, 2.06, 11.87], [-0.0, 1.38, 14.06], [1.36, 3.71, 14.07], [-0.0, 2.95, 16.19], [1.36, 0.63, 16.23], [-0.01, 0.12, 18.46], [1.36, 2.32, 18.33], [0.0, 5.73, 7.48], [1.36, 8.04, 7.48], [0.0, 7.35, 9.68], [1.36, 5.05, 9.68], [0.0, 8.96, 11.87], [1.36, 6.66, 11.87], [0.0, 5.97, 14.1], [1.36, 8.25, 14.11], [0.0, 7.58, 16.36], [1.37, 5.29, 16.37], [0.0, 4.62, 18.52], [1.37, 7.07, 18.6], [0.0, 10.34, 7.48], [1.36, 12.64, 7.48], [0.0, 11.95, 9.68], [1.36, 9.65, 9.68], [0.0, 13.57, 11.87], [1.36, 11.27, 11.87], [0.0, 10.53, 14.04], [1.36, 12.87, 14.05], [0.0, 12.16, 16.17], [1.37, 9.88, 16.29], [0.01, 9.41, 18.49], [1.37, 11.83, 18.32], [0.0, 14.94, 7.48], [1.36, 17.24, 7.48], [0.0, 16.56, 9.68], [1.36, 14.26, 9.68], [0.0, 18.17, 11.87], [1.36, 15.87, 11.87], [-0.0, 15.15, 14.09], [1.36, 17.49, 14.02], [-0.01, 16.74, 16.12], [1.36, 14.41, 16.32], [-0.0, 14.04, 18.65], [1.34, 16.31, 18.24], [0.02, 11.25, 30.96], [1.39, 12.31, 30.38], [0.02, 9.37, 30.36], [0.02, 13.55, 29.91], [1.39, 11.93, 28.58], [0.02, 13.09, 28.05], [1.39, 10.01, 28.02], [1.39, 14.24, 27.48], [0.02, 12.59, 26.21], [1.39, 13.75, 25.66], [0.02, 10.68, 25.66], [0.02, 14.9, 25.1], [1.39, 13.23, 23.83], [0.03, 14.39, 23.27], [1.39, 11.33, 23.27], [1.38, 9.43, 22.71], [0.04, 13.87, 21.41], [1.38, 8.84, 20.85], [0.02, 11.93, 20.87], [0.02, 9.98, 20.32], [0.02, 17.39, 30.96], [1.39, 18.45, 30.38], [0.02, 15.51, 30.36], [0.02, 1.27, 29.91], [1.39, 18.07, 28.58], [0.02, 0.81, 28.05], [1.39, 16.15, 28.02], [1.39, 1.96, 27.48], [0.02, 0.31, 26.21], [1.39, 1.47, 25.66], [0.02, 16.82, 25.66], [0.02, 2.63, 25.1], [1.39, 0.98, 23.82], [0.02, 2.15, 23.26], [1.39, 17.46, 23.31], [1.39, 15.54, 22.76], [0.02, 1.69, 21.41], [1.4, 15.06, 20.87], [0.03, 18.15, 20.96], [0.04, 16.23, 20.47], [0.02, 5.12, 30.96], [1.39, 6.17, 30.38], [0.02, 3.24, 30.36], [0.02, 7.41, 29.91], [1.39, 5.79, 28.58], [0.02, 6.95, 28.05], [1.39, 3.87, 28.02], [1.39, 8.1, 27.48], [0.02, 6.45, 26.21], [1.39, 7.61, 25.66], [0.02, 4.54, 25.66], [0.02, 8.77, 25.11], [1.38, 7.12, 23.84], [0.02, 8.28, 23.29], [1.38, 5.2, 23.3], [1.38, 3.31, 22.74], [0.02, 7.76, 21.5], [1.38, 2.84, 20.84], [0.02, 5.89, 20.96], [0.02, 4.01, 20.34]], "largest_force_eV_per_A": 0.071}, "run_times": ["structure search with the learned potential PET-MAD and D3 (108 atoms): 181 s on 16 vCPUs (AMD EPYC).", "r²SCAN+rVV10 relaxation of a slab in our DFT code, 4 runs (48 to 108 atoms): 94 to 4,244 s each on 16 vCPUs (AMD EPYC, Intel Xeon).", "r²SCAN+rVV10 single point of a slab in our DFT code (108 atoms): 882 s on 60 vCPUs (AMD EPYC).", "r²SCAN+rVV10 single point of a slab in our DFT code, 2 runs (48 to 60 atoms): 59 to 62 s each on 16 vCPUs (AMD EPYC).", "r²SCAN+rVV10 single point of a slab in our DFT code, with no result as it stopped with an error, 2 runs: 1,045 to 2,319 s each on 16 vCPUs (AMD EPYC)."]}